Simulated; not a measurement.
{"formula": "MnRh3In2", "space_group": "Cmmm", "property": "relaxed structure and formation energy", "method": {"name": "r²SCAN", "program": "dft", "known_error": "On magnetic metals in our tests, it missed measured formation enthalpies by 0.08 eV per atom and volumes by 2% on average. Its competing phases and elements may have used any of our builds. Put on one zero, their energies agreed within 0.13 meV per atom in nine of ten, but about one magnetic run in fifty ended in another state."}, "notes": ["A learned potential took the relaxation's first steps, and DFT finished it. No distortion of lower symmetry was looked for, except any that an order of spins or orbitals brings, so the crystal may be unstable against one.", "The hull is built from a list of measured and predicted phases of these elements, in the same method. Most of those were relaxed by a learned potential and then loosely by DFT, which in a few left the potential's cell as it was.", "In our tests the cohesive energies of 22 transition metals missed by 0.4 eV per atom on average, and a compound carries its elements' errors in proportion.", "The states at the Fermi level are averaged over about 0.1 eV.", "A label such as Rh1 counts that element's sites, in the structure's order.", "The formation energy is relative to antiferromagnetic δ-Mn (lower in r²SCAN than its usual form), fcc Rh and tetragonal In.", "r²SCAN can give a metal moments that are too large, or that the real one lacks, and can choose the wrong order."], "values": {"formation_energy_eV_per_atom": -0.526, "energy_above_hull_meV_per_atom": 14, "cohesive_energy_eV_per_atom": 4.58, "band_gap_eV": 0.0, "states_at_fermi_level_per_eV_per_atom": 0.21, "unenhanced_sommerfeld_coefficient_mJ_per_K2_per_mol_of_atoms": 0.49, "density_g_per_cm3": 10.48, "volume_Å3_per_atom": 15.66, "magnetic_order": "ferromagnetic", "kind_of_order_is_decided_in_this_method": true, "net_moment_μB_per_formula_unit": 4.72, "dimensions_of_bonding": 3, "is_polar": false, "nearest_neighbours_Å": {"Mn–Rh": 2.66, "Rh–In": 2.72}, "neighbours": {"Mn": "8 Rh (2 at 2.66, 4 at 2.70 and 2 at 2.74 Å), 2 Mn at 3.13 Å and 4 In (2 at 3.15 and 2 at 3.17 Å)", "Rh1": "6 In (2 at 2.72 and 4 at 2.74 Å), 2 Mn at 2.74 Å and 6 Rh (1 at 3.11, 4 at 3.17 and 1 at 3.19 Å)", "Rh2": "3 Mn (1 at 2.66 and 2 at 2.70 Å), 5 In (2 at 2.73, 2 at 2.76 and 1 at 2.78 Å) and 6 Rh at 3.05 to 3.24 Å", "In1": "8 Rh (4 at 2.72 and 4 at 2.73 Å), 2 In at 3.15 Å and 4 Mn at 3.17 Å", "In2": "8 Rh (4 at 2.74 and 4 at 2.78 Å) and 6 In (2 at 3.15 and 4 at 3.16 Å)", "In3": "8 Rh (2 at 2.73, 2 at 2.74 and 4 at 2.76 Å), 2 Mn at 3.15 Å and 4 In (2 at 3.15 and 2 at 3.16 Å)"}, "lowest_mixture_of_other_formulas": [{"formula": "MnRh4In3", "space_group": "P4/mmm", "share_of_atoms": 0.667, "formation_energy_eV_per_atom": -0.536, "structure_is_from": "Alexandria"}, {"formula": "Rh2MnIn", "space_group": "Fm-3m", "share_of_atoms": 0.333, "formation_energy_eV_per_atom": -0.525, "structure_is_from": "the Materials Project"}], "energy_above_that_mixture_meV_per_atom": 6}, "structure": {"cell": {"a": 4.461, "b": 13.386, "c": 6.294}, "sites": [["Mn", "4i", 0, 0.1682, 0], ["Rh", "4k", 0, 0, 0.2469], ["Rh", "8n", 0, 0.3313, 0.2425], ["In", "2b", 0.5, 0, 0], ["In", "2c", 0.5, 0, 0.5], ["In", "4j", 0, 0.1668, 0.5]], "relaxed_in": "r²SCAN", "before_relaxation": {"source": "a calculated one from the Alexandria database", "space_group": "Cmmm", "cell": {"a": 4.496, "b": 13.514, "c": 6.331}, "sites": [["Mn", "4i", 0, 0.168, 0], ["Rh", "4k", 0, 0, 0.2463], ["Rh", "8n", 0, 0.3304, 0.2394], ["In", "2b", 0.5, 0, 0], ["In", "2c", 0.5, 0, 0.5], ["In", "4j", 0, 0.1668, 0.5]]}}, "notes_on_the_results": {"notes": ["The crystal lies 14 meV per atom above another structure of this formula, one built by analogy with a form of TbRh₃In₂, in space group P-3m1. That structure has a formation energy of −0.541 eV per atom and 15.7 Å³ per atom, and is listed with 6 atoms in its primitive cell. On its own mesh of k-points, that structure's gap is zero in r²SCAN.", "Its electrons could fill whole bands, but these overlap the next by at least 1.37 eV."]}, "run_times": {"relaxation_and_ground_state": ["The learned potential PET-OMat, first guess at the structure, which DFT may not use (12 atoms): 9 s on 4 vCPUs (AMD EPYC).", "r²SCAN single point, 5 runs (12 atoms, spin-polarised): from 18 s (48 k-points) to 34 s (192 k-points, light settings) on 4 vCPUs (Intel Xeon), summing to 2.4 min.", "r²SCAN single point, 15 runs (spin-polarised): from 11 s (24 atoms, 96 k-points, light settings) to 3.2 min (48 atoms, 150 k-points) on 16 vCPUs (Intel Xeon), summing to 11 min.", "r²SCAN relaxation, 3 runs (spin-polarised): from 21 s (12 atoms, 192 k-points, 5 steps) to 3.4 min (48 atoms, 150 k-points, 4 steps) on 16 vCPUs (Intel Xeon), summing to 6.6 min.", "r²SCAN single point (24 atoms, 288 k-points, spin-polarised): 3.9 min on 32 vCPUs (Intel Xeon).", "r²SCAN relaxation (24 atoms, 288 k-points, spin-polarised, 4 steps): 11 min on 32 vCPUs (Intel Xeon).", "r²SCAN single point with band energies (12 atoms, 600 k-points, bands at 214 k-points, spin-polarised): 35 s on 16 vCPUs (Intel Xeon).", "Together these used 13 vCPU-hours."]}}